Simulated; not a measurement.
{"formula": "Cu2ZnIn2S5", "space_group": "Cm", "property": "doping limits", "method": {"name": "r²SCAN supercells of the charged native defects, at one k-point, corrected for their size, and set against HSE06's band edges", "program": "VASP 6.6.1, with our DFT code for the band edges and the permittivity, and pydefect 0.10.1 for the correction", "known_error": "Where two crystals' limits differed by 0.75 eV or more, the one with the lower value had reached the higher measured carrier density in 26 of 26 p-type pairs, mostly against three oxides, and 36 of 47 n-type ones, and in wide gaps the limits can be too hopeful by 0.7 eV or more."}, "notes": ["A limit is the Fermi level at which the first of these native defects costs nothing, and says nothing of whether a dopant dissolves or is shallow.", "The remaining notes are on the crystal's structure and ground state.", "r²SCAN puts Cu's and Ag's filled d levels too high, so such a compound's gap is typically 0.6 to 1.1 eV too narrow, and can close."], "values": {"host_band_gap_eV": 1.16, "p_type_limit_above_valence_band_eV": 0.1, "n_type_limit_below_conduction_band_eV": 0.18, "growth_for_these_limits": "the best for each doping"}, "structure": {"cell": {"a": 20.263, "b": 3.91, "c": 5.477, "beta": 105.68}, "sites": [["Cu", "2a", 0, 0, 0], ["Cu", "2a", 0.1998, 0, 0.2017], ["Zn", "2a", 0.4062, 0, 0.4154], ["In", "2a", 0.5965, 0, 0.6031], ["In", "2a", 0.8025, 0, 0.8183], ["S", "2a", 0.1005, 0, 0.3269], ["S", "2a", 0.3004, 0, 0.5311], ["S", "2a", 0.4963, 0, 0.7749], ["S", "2a", 0.7001, 0, 0.98], ["S", "2a", 0.9073, 0, 0.1755]], "relaxed_in": "r²SCAN", "starting_structure": "a calculated one from the Materials Project"}, "ground_state": {"method": "r²SCAN", "program": "our DFT code", "energy_above_hull_meV_per_atom": 12, "magnetic_order": "none"}, "notes_on_the_results": {"notes": ["The limits are from vacancies of Cu, Zn, In and S; interstitial Cu, Zn, In and S; the antisites S on Cu, S on Zn, S on In, Cu on S, Zn on S, Zn on Cu, In on S, In on Cu, In on Zn, Cu on Zn, Cu on In and Zn on In. Of the sites of S, only three were calculated. Net charges are in brackets, with any spin. With its electrons paired, each is taken at its usual charges, or, if it has none, at growing charges of both signs, up to one that is too great for it, and beyond 4 only as far as its ions' full charges lead. Unpaired electrons are tried where one of those states has a level for them. A listed state needn't be the defect's stable one anywhere in the gap, and at a high charge may include carriers that the host traps beside it. The supercell has 50 atoms, and its images lie 9.5 Å apart. There, at one mean-value k-point, away from Γ, VASP relaxed 148 defect structures with PBEsol, and then, with r²SCAN, each defect's best at each charge that it held. A relaxation stops, often at its first step in the second functional, once it is predicted to gain under 4 meV more in the first or 8 meV in the second, and that gain is counted. One that runs out of steps may have up to 50 meV left. The size correction (after Kumagai and Oba) uses a static permittivity of 10.5 to 10.9 by axis, from our DFT code's perturbation theory with r²SCAN. That functional gives this crystal a direct gap of only 0.32 eV, so the permittivity is a rough one, from a coarse k-mesh that avoids the points of high symmetry.", "Aligned by the mean electrostatic potential, HSE06's valence-band top lies 0.69 eV below r²SCAN's, and its conduction-band bottom 0.13 eV above r²SCAN's, whose gap is 0.33 eV with the supercell's settings. The chemical potentials are bounded by the crystal's competing phases, calculated in our DFT code with r²SCAN at 0 K. Any lower form of its own formula is ignored. These energies put the crystal 12 meV per atom above its competing phases of other formulas, which is within the functional's error, so it is taken as level with them, which narrows the chemical potentials' range or fixes them.", "p-type limit: 0.10 eV, counted from the valence-band top into the gap. With the Fermi level there, Zn on Cu (+) costs nothing. By HSE06's edges that is too near the edge to tell whether p-type doping is hindered. This is with chemical potentials, counted from the elements at 0 K, of −0.59 eV for Cu, −1.91 eV for Zn, −1.86 eV for In and −0.05 eV for S, in equilibrium with solid ZnS from the Materials Project, solid CuInS₂ from the Materials Project, solid Cu₂InS₃ from Alexandria and solid CuIn₅S₈ from the Materials Project. The limit depends on how stable solid Cu₂InS₃ really is, for which only a predicted structure was used.", "In that growth, with the Fermi level at the valence-band top, the formation energies, in the order in which the donors would pin it, are −0.10 eV for Zn on Cu (+), 0.02 eV for In on Zn (+), 0.34 eV for In on Cu (2+), 2.27 eV for the S vacancy (2+), 2.37 eV for interstitial Zn (2+), 1.26 eV for interstitial Cu (+), 4.09 eV for interstitial In (3+), 1.58 eV for S on Zn (+, spin 1/2), 1.71 eV for S on Cu (+), 5.45 eV for In on S (3+), 3.92 eV for In on S (2+, spin 1/2), 4.06 eV for Zn on S (2+), 4.48 eV for interstitial In (2+, spin 1/2), 3.13 eV for Cu on S (+), 3.52 eV for interstitial Zn (+, spin 1/2), 4.17 eV for In on S (+), 4.42 eV for Zn on S (+, spin 1/2) and 4.88 eV for interstitial In (+). Where a defect costs more at a greater charge, by these energies it never takes that charge with the Fermi level in the gap. Zn on Cu (+) has 4 S at 2.34 to 2.39 Å, where Cu had 4 S at 2.30 to 2.33 Å.", "n-type limit: 0.18 eV, counted from the conduction-band bottom into the gap. With the Fermi level there, Zn on In (−) costs nothing. By HSE06's edges that is too near the edge to tell whether n-type doping is hindered. This is with chemical potentials, counted from the elements at 0 K, of −0.08 eV for Cu, −0.89 eV for Zn, −0.33 eV for In and −1.07 eV for S, in equilibrium with solid ZnS from the Materials Project, solid CuInS₂ from the Materials Project, solid CuIn₅S₈ from the Materials Project and solid InS from the Materials Project.", "In that growth, with the Fermi level at the conduction-band bottom, the formation energies, in the order in which the acceptors would pin it, are −0.18 eV for Zn on In (−), −0.10 eV for Cu on Zn (−), −0.02 eV for the Cu vacancy (−), 0.24 eV for Cu on In (2−), 0.67 eV for the Zn vacancy (2−), 1.51 eV for the In vacancy (3−), 0.51 eV for Cu on In (−, spin 1/2), 0.92 eV for the Zn vacancy (−, spin 1/2), 1.86 eV for the S vacancy (2−), 3.33 eV for Cu on S (3−), 2.31 eV for the In vacancy (2−, spin 1/2), 6.54 eV for Zn on S (5−, spin 1/2), 2.73 eV for Cu on S (2−, spin 1/2), 1.43 eV for In on Zn (−), 5.75 eV for Zn on S (4−), 4.36 eV for In on S (3−), 4.65 eV for Zn on S (3−, spin 1/2), 3.15 eV for In on S (2−, spin 1/2), 1.58 eV for the S vacancy (−, spin 1/2), 3.52 eV for Zn on S (2−), 3.67 eV for interstitial S (2−), 2.44 eV for In on S (−), 2.49 eV for Cu on S (−), 3.21 eV for Zn on S (−, spin 1/2) and 3.52 eV for interstitial S (−, spin 1/2). Where a defect costs more at a greater charge, by these energies it never takes that charge with the Fermi level in the gap. For a lower form of Zn on S (4−) and a lower form of In on S (3−) there is only a rough estimate from PBEsol, by which each would pin the Fermi level later. Zn on In (−) has 4 S at 2.33 to 2.38 Å, where In had 4 S at 2.47 to 2.50 Å.", "The S vacancy (+), S on Cu (3+), S on Cu (2+), S on Zn (4+), S on Zn (2+), S on Zn (3+), S on In (3+), S on In (+), S on In (2+), Cu on S (3+), Cu on S (2+), Zn on S (4+), Zn on S (3+), In on S (5+) and In on S (4+) are left out, since each doesn't hold that charge here, and takes electrons from the valence band or from distant atoms. Whether a defect holds a charge was tested only in PBEsol or r²SCAN, so a state that is left out might be held with the Fermi level between r²SCAN's band edge and HSE06's. The p-type limit lies beyond r²SCAN's own band edge, so such a state could pin the Fermi level sooner. A hole or an electron in a wide orbital that is made of a band's own states is taken to move with that band's edge from r²SCAN to HSE06. The formation energies above include that change, which is 1.39 eV for In on S (3+) and 0.69 eV for the In vacancy (2−, spin 1/2)."]}, "run_times": {"this_property": ["Our DFT code, r²SCAN single point (10 atoms, 48 k-points): 11 s on 4 vCPUs (Intel Xeon 6975P-C).", "Our DFT code, HSE06 single point (10 atoms, 100 k-points): 2.9 min on 16 vCPUs (AMD EPYC).", "Our DFT code, r²SCAN single point with band energies (10 atoms, 100 k-points, bands at 4 k-points): 15 s on 4 vCPUs (AMD EPYC).", "Our DFT code, r²SCAN DFPT permittivity and Born charges with their ground state (10 atoms, 48 k-points): 2.2 min on 16 vCPUs (AMD EPYC).", "Our DFT code, r²SCAN DFPT Γ-point phonons with their ground state (10 atoms, 48 k-points): 14 min on 16 vCPUs (AMD EPYC).", "pydefect, finite-size charge corrections, 193 runs: 2 to 4 s each on 4 vCPUs, summing to 8.4 min.", "Its runs, timed or not, include those on the perfect crystal, and any on an element, but not those behind its hull of competing phases."]}}